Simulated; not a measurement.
{"formula": "Zr6PdZn5", "space_group": "Immm", "property": "plasma frequency and Fermi velocity", "method": {"name": "r²SCAN", "program": "The DFT code and BoltzTraP2 26.3.1", "known_error": "In our tests on 28 metals, its plasma frequencies missed the measured ones by 13% in the median and were mostly too high, most of all in the magnets Fe and FeSn, at 1.7 and 2.6 times the measured."}, "notes": ["BoltzTraP2 interpolated the bands from 10920 irreducible k-points. The sums over the Fermi surface are at 300 K, without spin–orbit coupling. The plasma frequency is Drude's, unscreened. All electrons are taken to have one mean free path λ, which isn't calculated. Correlations that make electrons heavier are left out.", "These are the figures of the magnetic order that is given, and can change much with that order."], "caution": "The crystal's structure or ground state is in some doubt; see the notes after the results.", "values": {"plasma_frequency_eV": 1.89, "rms_fermi_velocity_1e5_m_per_s": 2.1, "resistivity_times_mean_free_path_1e-16_ohm_m2": 31.7, "lowest_plasma_frequency_eV": 1.42, "highest_plasma_frequency_eV": 2.24, "resistivity_times_mean_free_path_along_best_axis_1e-16_ohm_m2": 23.3, "resistivity_times_mean_free_path_along_worst_axis_1e-16_ohm_m2": 54.6}, "structure": {"cell": {"a": 4.726, "b": 6.605, "c": 14.192}, "sites": [["Zr", "4g", 0, 0.2519, 0], ["Zr", "8l", 0, 0.2491, 0.3328], ["Pd", "2b", 0, 0.5, 0.5], ["Zn", "2c", 0.5, 0.5, 0], ["Zn", "4i", 0, 0, 0.1665], ["Zn", "4j", 0.5, 0, 0.3325]], "relaxed_in": "r²SCAN", "starting_structure": "a calculated one from the Alexandria database"}, "ground_state": {"method": "r²SCAN", "program": "dft", "energy_above_hull_meV_per_atom": 48, "magnetic_order": "antiferromagnetic", "kind_of_order_is_decided_in_this_method": false}, "notes_on_the_results": {"notes": ["The plasma frequency is 2.24 eV along b, 1.92 along a and 1.42 along c, with a root mean square of 1.89. On their own k-mesh, these sums have 0.57 states per eV and atom at the Fermi level.", "The resistivity times λ is 23.3 × 10⁻¹⁶ Ω m² along b, 29.9 along a and 54.6 along c, with a harmonic mean of 31.7.", "The remaining notes are on the crystal's structure and ground state.", "The magnetic order is undecided, since the lowest states are too close to rank with confidence. DFT often gives a metal weak moments that the real one lacks, so this one's may not be real."]}, "run_times": {"this_property": ["r²SCAN single point with band energies, 48 runs (24 atoms, 216 k-points, spin-polarised): from 66 s (bands at 42 k-points) to 5.1 min (bands at 435 k-points) on 16 vCPUs, summing to 1.8 h.", "BoltzTraP2, band interpolation and Boltzmann transport, 5 runs (24 atoms): from 3 s (28 bands, 42 irreducible k-points) to 20 s (28 bands, 1,470 irreducible k-points) on 4 vCPUs (AMD EPYC), summing to 36 s.", "BoltzTraP2, band interpolation and Boltzmann transport, 2 runs (24 atoms): 2.2 min (28 bands, 3,920 irreducible k-points) and 9.1 min (30 bands, 10,920 irreducible k-points) on 32 vCPUs (AMD EPYC).", "Together these used 35 vCPU-hours."]}}